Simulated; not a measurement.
{"formula": "MgGa2Se2S2", "space_group": "R-3m", "property": "point defect", "of": {"defect": "Eu on Mg's site"}, "method": {"name": "HSE06 supercell at one k-point, with the atoms held where r²SCAN+rVV10 left them after a search in PBEsol, and corrected for its size", "program": "VASP 6.6.1, with our DFT code for the band gap and the permittivities, and pydefect 0.10.1 for the correction", "known_error": "Levels of a 4f shell weren't checked against measurement, but in r²SCAN Eu's lay 1.1 and 2.9 eV nearer the valence band, in two crystals, than an empirical model of spectra puts them."}, "notes": ["Charges from +3 to −1 were calculated, in a supercell of 49 atoms whose images lie 10.1 Å apart. There, at one mean-value k-point, away from Γ, VASP relaxed 17 defect structures with PBEsol, and then, with r²SCAN+rVV10, the best at each charge that the defect held. A relaxation stops, often at its first step in the second functional, once it is predicted to gain under 4 meV more in the first or 8 meV in the second, and that gain is counted. One that runs out of steps may have up to 50 meV left. The size correction (after Kumagai and Oba) uses a static permittivity of 6.6 to 10.4 by axis.", "Where Eu has a partly filled d or f shell, its levels are less sure, since its structures and spins come from semilocal functionals, and a hybrid too can misplace such a shell. Spin–orbit coupling is left out, though it is strong in the f shell of Eu.", "Each charge's spin was set by Hund's rule. Only the nearest neighbours are listed, so longer bonds may be left out.", "The remaining notes are on the crystal's structure and ground state.", "The gap in r²SCAN+rVV10 is typically 20 to 30% too narrow, by our tests."], "values": {"host_band_gap_eV": 2.38, "stable_charges": [1, 0], "transition_levels": [{"charges": "+1/0", "above_valence_band_eV": 1.48, "below_conduction_band_eV": 0.9}]}, "structure": {"cell": {"a": 3.806, "c": 37.604}, "sites": [["Mg", "3a", 0, 0, 0], ["Ga", "6c", 0, 0, 0.2401], ["Se", "6c", 0, 0, 0.1227], ["S", "6c", 0, 0, 0.2982]], "relaxed_in": "r²SCAN+rVV10", "starting_structure": "a calculated one, made by putting other elements into a structure from the Materials Project or the Crystallography Open Database and relaxing it with the learned potential PET-OMat"}, "ground_state": {"method": "r²SCAN+rVV10", "program": "our DFT code", "energy_above_hull_meV_per_atom": 0, "magnetic_order": "none"}, "notes_on_the_results": {"notes": ["VASP then ran HSE06 on three of the defect's structures and on the perfect cell, with the atoms held. Those are the states that were stable in r²SCAN or might become so, with any other spin that lay lowest in PBEsol but that neither of the two could hold, and the hybrid hasn't tested any other charge. The valence-band top is the perfect cell's highest level, moved by r²SCAN's step from its k-point to the true top, and the gap of 2.4 eV is HSE06's by our DFT code.", "As the Fermi level rises through the gap, the defect's charge goes from +1 to 0. (+1/0) lies 1.48 eV above the valence-band top and 0.90 eV below the conduction-band bottom. No negative state was found to be stable in the gap.", "Counting from the valence-band top, the study from r²SCAN+rVV10's energies, in the same gap, has (+1/0) at 1.64 eV.", "At a charge of +1, with six unpaired electrons and 97% of the atoms' spin on one Eu, it has 6 S at 2.74 Å, where Mg had 6 S at 2.56 Å. At a charge of 0, with seven unpaired electrons and 99% of the atoms' spin on one Eu, it has 6 S at 2.80 Å, where Mg had 6 S at 2.56 Å.", "In HSE06 some of the charge is in a band at a charge of −1, so that state is left out."]}, "run_times": {"this_property": ["Our DFT code, r²SCAN single point, 2 runs (7 atoms): 6 s (100 k-points) and 8 s (256 k-points) on 4 vCPUs (AMD EPYC).", "Our DFT code, r²SCAN single point with band energies, 2 runs (7 atoms, 100 k-points): 6 s (bands at 3 k-points) and 10 s (bands at 59 k-points) on 4 vCPUs (AMD EPYC).", "Our DFT code, HSE06 single point with band energies (7 atoms, 100 k-points, bands at 2 k-points): 6.7 min on 16 vCPUs (AMD EPYC).", "Our DFT code, r²SCAN single point with band energies (7 atoms, 128 k-points, bands at 4 k-points): 10 s on 4 vCPUs (Intel Xeon).", "Our DFT code, r²SCAN DFPT Γ-point phonons, permittivity and Born charges with their ground state (7 atoms, 98 k-points, further k-points of its own for the field's response): 14 s on 16 vCPUs (AMD EPYC).", "pydefect, finite-size charge corrections, 19 runs: 2 to 3 s each on 4 vCPUs (AMD EPYC), summing to 41 s.", "Its runs, timed or not, include those on the perfect crystal, and the semilocal search for the defect's structures."]}}